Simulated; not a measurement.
{"formula": "AgCd2TeO6", "space_group": "P1", "property": "relaxed structure and formation energy", "method": {"name": "r²SCAN", "program": "dft", "known_error": "On oxides and halides in our tests, it missed measured formation enthalpies by 0.07 eV per atom and volumes by 1% on average. Its competing phases and elements may have used any of our builds. Put on one zero, their energies agreed within 0.13 meV per atom in nine of ten, but about one magnetic run in fifty ended in another state."}, "notes": ["A learned potential took the relaxation's first steps, and DFT finished it. No distortion of lower symmetry was looked for, except any that an order of spins or orbitals brings, so the crystal may be unstable against one.", "The values with spin–orbit coupling rest on a further run, with no atom moved and the spins started along c. All the others leave it out.", "The hull is built from a list of measured and predicted phases of these elements, in the same method. Most of those were relaxed by a learned potential and then loosely by DFT, which in a few left the potential's cell as it was.", "In our tests the cohesive energies of 22 transition metals missed by 0.4 eV per atom on average, and a compound carries its elements' errors in proportion.", "A label such as Cd1 counts that element's sites, in the structure's order.", "The formation energy is relative to fcc Ag, hcp Cd, trigonal Te and O₂ molecules.", "Our list of phases has no other structure of this formula, so none was compared.", "Its gap is called direct or indirect in the zone of the magnetic cell, which is twice as large as the crystal's primitive cell and folds its bands.", "r²SCAN can choose the wrong magnetic order, or give one to a crystal that really has none."], "caution": "Some of these results are doubtful; see the notes after them.", "structure": {"cell": {"a": 5.366, "b": 5.542, "c": 5.72, "alpha": 116.54, "beta": 117.32, "gamma": 90.05}, "sites": [["Ag", "1a", 0, 0, 0], ["Cd", "1a", 0.2731, 0.8158, 0.5265], ["Cd", "1a", 0.7669, 0.3439, 0.543], ["Te", "1a", 0.4911, 0.4769, 0.9799], ["O", "1a", 0.1671, 0.2451, 0.5713], ["O", "1a", 0.248, 0.7046, 0.0883], ["O", "1a", 0.3863, 0.2288, 0.0961], ["O", "1a", 0.6066, 0.6946, 0.8382], ["O", "1a", 0.6936, 0.2069, 0.8232], ["O", "1a", 0.8189, 0.6689, 0.3835]], "relaxed_in": "r²SCAN", "before_relaxation": {"source": "a calculated one from the Alexandria database", "space_group": "P1", "cell": {"a": 5.448, "b": 5.644, "c": 5.818, "alpha": 115.67, "beta": 117.56, "gamma": 90.2}, "sites": [["Ag", "1a", 0, 0, 0], ["Cd", "1a", 0.2714, 0.8175, 0.5209], ["Cd", "1a", 0.7709, 0.3567, 0.5524], ["Te", "1a", 0.488, 0.4717, 0.9764], ["O", "1a", 0.163, 0.2413, 0.5724], ["O", "1a", 0.2403, 0.694, 0.0792], ["O", "1a", 0.3899, 0.229, 0.1015], ["O", "1a", 0.6004, 0.6896, 0.8311], ["O", "1a", 0.6878, 0.2028, 0.818], ["O", "1a", 0.8183, 0.6622, 0.3756]]}}, "values": {"formation_energy_eV_per_atom": -1.002, "energy_above_hull_meV_per_atom": 49, "cohesive_energy_eV_per_atom": 3.43, "band_gap_eV": 0.68, "gap_is_direct": false, "least_direct_gap_eV": 0.79, "density_g_per_cm3": 7.07, "volume_Å3_per_atom": 13.06, "magnetic_order": "antiferromagnetic", "kind_of_order_is_decided_in_this_method": true, "net_moment_μB_per_formula_unit": 0.0, "formation_energy_with_spin_orbit_eV_per_atom": -0.994, "band_gap_with_spin_orbit_eV": 0.67, "dimensions_of_bonding": 3, "is_polar": true, "nearest_neighbours_Å": {"Te–O": 1.91, "Ag–O": 2.13, "Cd–O": 2.17}, "neighbours": {"Ag": "6 O (4 at 2.13 to 2.23 and 2 at 2.58 to 2.80 Å) [AgO₆ octahedron, uneven bonds, angles 79 to 105°]", "Cd1 and Cd2": "6 O (5 at 2.17 to 2.42 and 1 at 2.72 to 2.78 Å)", "Te": "6 O at 1.91 to 1.98 Å [TeO₆ octahedron, angles 82 to 96°]", "O1 and O6": "1 Te at 1.91 to 1.93 Å, 2 Cd at 2.17 to 2.42 Å and 1 Ag at 2.58 to 2.80 Å", "O2 and O3": "1 Te at 1.93 to 1.95 Å, 1 Ag at 2.13 to 2.20 Å and 2 Cd (1 at 2.20 to 2.23 and 1 at 2.72 to 2.78 Å)", "O4 and O5": "1 Te at 1.96 to 1.98 Å, 2 Cd at 2.23 to 2.42 Å and 1 Ag at 2.13 to 2.23 Å"}, "shortest_distances_of_other_pairs_Å": {"Ag–Cd": 3.18, "Cd–Cd": 3.72}, "lowest_mixture_of_other_formulas": [{"formula": "Cd3TeO6", "space_group": "R-3", "share_of_atoms": 0.583, "formation_energy_eV_per_atom": -1.315, "structure_is_from": "OQMD"}, {"formula": "Ag6TeO6", "space_group": "R-3", "share_of_atoms": 0.217, "formation_energy_eV_per_atom": -0.48, "structure_is_by_analogy": true}, {"formula": "CdTeO4", "space_group": "Pbcn", "share_of_atoms": 0.15, "formation_energy_eV_per_atom": -1.19, "structure_is_by_analogy": true}, {"formula": "O2", "space_group": "C2/m", "share_of_atoms": 0.05, "formation_energy_eV_per_atom": -0.028, "structure_is_from": "the Materials Project"}], "energy_above_that_mixture_meV_per_atom": 49}, "notes_on_the_results": {"notes": ["Through its 6 O, Ag shares a face with 1 Cd, edges with 3 Cd, and corners with 3 Cd and 6 Te. Through its 6 O, Cd1 shares a face with 1 Te, edges with 3 Ag, and corners with 6 Cd (Cd–O–Cd 107 to 127°) and 3 Te. Through its 6 O, Cd2 shares a face with 1 Ag, edges with 3 Te, and corners with 3 Ag and 6 Cd (Cd–O–Cd 107 to 127°). Through its 6 O, Te shares a face with 1 Cd, edges with 3 Cd, and corners with 6 Ag and 3 Cd.", "Without a U, the gap in r²SCAN of a compound with moments on an open d shell can be several times too narrow."]}, "run_times": {"relaxation_and_ground_state": ["The learned potential PET-MAD, first guess at the structure, which DFT may not use (10 atoms): 17 s on 4 vCPUs (AMD EPYC).", "r²SCAN single point, 6 runs (10 atoms): from 27 s (80 k-points, spin-polarised) to 48 s (120 k-points, spin-polarised, light settings) on 4 vCPUs (Intel Xeon), summing to 4.0 min.", "r²SCAN single point, 14 runs (spin-polarised): from 10 s (20 atoms, 60 k-points, light settings) to 63 s (20 atoms, 168 k-points) on 16 vCPUs (Intel Xeon), summing to 6.3 min.", "r²SCAN relaxation (10 atoms, 150 k-points, spin-polarised, 6 steps): 52 s on 16 vCPUs (Intel Xeon).", "r²SCAN single point with band energies, 3 runs (20 atoms, spin-polarised): from 29 s (60 k-points, bands at 15 k-points) to 2.7 min (168 k-points, bands at 276 k-points) on 16 vCPUs (Intel Xeon), summing to 4.6 min.", "r²SCAN+SOC single point with band energies (20 atoms, 60 k-points, bands at 15 k-points): 66 s on 16 vCPUs (Intel Xeon).", "Together these used 3.7 vCPU-hours."]}}